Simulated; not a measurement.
{"material": "amorphous Er₂Si₂O₇ on 4H-SiC", "family": "amorphous insulators on GaN and silicon carbide", "design": {"channel": "4H-SiC", "host": "Er", "guest": "Si", "share": 0.5, "nitrogen": 0}, "what": "one cell of amorphous Er₂Si₂O₇", "formula": "Er20O70Si20", "method": "Quenched from the melt with the learned potential PET-MAD, which also gave the vibrations, and relaxed with its cell in r²SCAN (our DFT code). The gap with vibrations is from one snapshot, so its difference from the gap at rest is noisy. A gap is at Γ. It passes over one filled level for every 20 anions, and up to as many empty ones that are spread over fewer than ten atoms. The optical permittivity is from r²SCAN in VASP.", "check_against_measurements": {"summary": "Barriers for holes were compared with 18 photoemission values from three groups, mostly of simple oxides on GaN. A change of insulator within one group's values was 0.63 eV off, against 1.03 eV for predicting no change, but among the metal oxides alone it was hardly better than predicting no change. Barriers for electrons failed the same check (1.6 eV off, no better than no change), and oxynitrides, the interface's own dipole and the other properties are unchecked.", "properties": {"barrier for holes": {"bar": "missed, with an error in a change of 0.63 eV, where 0.5 was allowed and predicting no change gives 1.03", "least_change_taken_as_resolved": "0.65 eV"}}, "failed": {"barrier for electrons": "an error in a change of 1.63 eV, against a bar of 0.50 and 1.60 for predicting no change"}}, "known_limit": "Against 12 measured cases on GaN and SiC, ten of this method's conduction edges were within about 0.8 eV, as often high as low. MgO's was about 3 eV too low, and that of an oxide of Al and Ti 1.5 eV too high. So a change in the barrier for electrons between insulators was no better than predicting none. Where our DFT code holds a lanthanide's 4f shell in the core, it uses pslibrary's PAW files with an added f projector. That projector was set by agreement with VASP, so a repeat in VASP isn't wholly independent.", "caveats": ["The learned potential treated Er as Y. DFT has Er with its 4f shell in the core, so the edges leave out any 4f levels.", "By our own rule, a cell is partly crystallised if its cations' strongest Bragg peak is over half a perfect crystal's. Glassy ones have 0.15 to 0.4 of it, and some lie between.", "The hybrid's gaps of these glasses can miss those of real films by about 2 eV either way. Silica's is 9.9 eV against a measured 8.9 (Afanas'ev and Stesmans, 2000), and MgO's barriers on GaN are 2.3 eV for holes and 0.1 for electrons, against a measured 1.2 and 2.8 (Supardan and colleagues, 2019)."], "quench_ps": 13.8, "partly_crystallised": false, "density_g_cm3": 5.646, "optical_permittivity_zz": 2.99, "gap_ev": {"r2scan": 4.852, "hse06": 5.935, "dielectric_dependent_pbe0": 7.505, "dielectric_dependent_pbe0_with_vibrations": 7.431}, "cations": {"Er": {"anions_around": 6.55, "median_bond_angstrom": 2.276}, "Si": {"anions_around": 4.0, "median_bond_angstrom": 1.626}}, "largest_force_left_ev_angstrom": 0.049, "structure_from_learned_potential": {"lattice_angstrom": [[11.5, 0.0, 0.0], [0.0, 11.5, 0.0], [0.0, 0.0, 11.5]], "sites_fractional": [["O", 0.2482, 0.7895, 0.6161], ["O", 0.9018, 0.2776, 0.0298], ["O", 0.6767, 0.6164, 0.3894], ["O", 0.7001, 0.9954, 0.059], ["O", 0.0745, 0.7485, 0.2106], ["Er", 0.156, 0.2653, 0.0947], ["O", 0.2485, 0.4213, 0.2339], ["O", 0.0319, 0.4594, 0.6206], ["O", 0.1915, 0.3104, 0.6717], ["Si", 0.2923, 0.4038, 0.3661], ["O", 0.8289, 0.4421, 0.7393], ["Er", 0.7921, 0.8789, 0.1619], ["O", 0.5143, 0.06, 0.9141], ["O", 0.5285, 0.1256, 0.1245], ["Er", 0.3823, 0.1249, 0.2436], ["O", 0.8959, 0.1078, 0.6272], ["Er", 0.3626, 0.5851, 0.212], ["Si", 0.904, 0.3255, 0.1588], ["Er", 0.8211, 0.7089, 0.4867], ["Si", 0.1605, 0.0539, 0.3686], ["Er", 0.3085, 0.082, 0.6352], ["O", 0.4185, 0.242, 0.5894], ["O", 0.1649, 0.3554, 0.9043], ["Er", 0.0189, 0.5954, 0.1136], ["O", 0.9139, 0.9163, 0.0085], ["O", 0.4564, 0.7618, 0.6884], ["O", 0.1702, 0.8605, 0.9726], ["O", 0.383, 0.5086, 0.3943], ["O", 0.1145, 0.0204, 0.6397], ["O", 0.29, 0.7157, 0.8367], ["O", 0.7654, 0.8873, 0.822], ["Er", 0.3551, 0.6494, 0.5196], ["O", 0.2443, 0.6962, 0.36], ["O", 0.8018, 0.0981, 0.8673], ["O", 0.6872, 0.72, 0.6376], ["O", 0.5684, 0.4114, 0.226], ["Si", 0.8287, 0.0172, 0.5399], ["Si", 0.157, 0.7417, 0.902], ["Si", 0.1676, 0.4304, 0.6016], ["O", 0.6959, 0.0034, 0.578], ["Si", 0.5682, 0.6709, 0.6942], ["O", 0.5834, 0.3368, 0.4856], ["O", 0.3741, 0.2866, 0.3691], ["O", 0.601, 0.6547, 0.8316], ["O", 0.4794, 0.0056, 0.6278], ["Si", 0.008, 0.0789, 0.7097], ["O", 0.6277, 0.24, 0.7809], ["Er", 0.5297, 0.3703, 0.6814], ["Si", 0.5959, 0.7218, 0.3401], ["O", 0.6898, 0.8317, 0.3407], ["O", 0.9737, 0.9717, 0.7958], ["O", 0.5414, 0.6837, 0.2169], ["O", 0.7122, 0.7537, 0.0221], ["Si", 0.1245, 0.7695, 0.3423], ["Er", 0.281, 0.0287, 0.945], ["O", 0.1913, 0.4021, 0.4644], ["Si", 0.3927, 0.8792, 0.1655], ["Si", 0.8615, 0.9707, 0.8881], ["Er", 0.6303, 0.045, 0.7522], ["O", 0.5163, 0.5574, 0.6305], ["O", 0.4024, 0.5481, 0.0245], ["O", 0.297, 0.9768, 0.1315], ["Si", 0.3287, 0.8071, 0.7308], ["Si", 0.6585, 0.4142, 0.1218], ["O", 0.9128, 0.2285, 0.2627], ["Si", 0.1636, 0.2595, 0.8012], ["O", 0.1756, 0.1291, 0.2483], ["O", 0.0342, 0.0975, 0.4153], ["O", 0.3479, 0.7534, 0.13], ["Si", 0.899, 0.5044, 0.6339], ["Er", 0.5222, 0.6935, 0.0142], ["O", 0.4456, 0.9309, 0.2841], ["O", 0.0147, 0.4124, 0.1673], ["Er", 0.2915, 0.5083, 0.8736], ["O", 0.8339, 0.4989, 0.5071], ["O", 0.1206, 0.1009, 0.0135], ["O", 0.875, 0.5986, 0.9739], ["Er", 0.4851, 0.2553, 0.9574], ["Er", 0.0553, 0.8229, 0.6316], ["Si", 0.567, 0.0205, 0.0425], ["Er", 0.8009, 0.2864, 0.8684], ["Er", 0.7973, 0.7023, 0.8116], ["Er", 0.5461, 0.9519, 0.4607], ["O", 0.1481, 0.6215, 0.9777], ["O", 0.423, 0.3832, 0.8321], ["O", 0.1467, 0.9144, 0.3336], ["O", 0.0342, 0.1984, 0.7833], ["Er", 0.6987, 0.4349, 0.3795], ["O", 0.6553, 0.3311, 0.0098], ["O", 0.845, 0.6696, 0.1848], ["Si", 0.9239, 0.1027, 0.3261], ["O", 0.7846, 0.3983, 0.1956], ["O", 0.4996, 0.754, 0.4393], ["O", 0.3313, 0.2177, 0.0623], ["O", 0.8148, 0.0791, 0.4118], ["Er", 0.0864, 0.9521, 0.1215], ["O", 0.6681, 0.5465, 0.0679], ["O", 0.3168, 0.935, 0.7799], ["O", 0.8888, 0.89, 0.5452], ["O", 0.2545, 0.5284, 0.6527], ["Si", 0.4779, 0.2455, 0.4618], ["O", 0.4967, 0.894, 0.0616], ["O", 0.9068, 0.649, 0.6543], ["Si", 0.7766, 0.6379, 0.0667], ["O", 0.2748, 0.0701, 0.4449], ["O", 0.0318, 0.74, 0.4458], ["O", 0.9283, 0.9987, 0.2322], ["O", 0.5191, 0.1301, 0.3966], ["O", 0.2671, 0.1646, 0.8117], ["O", 0.0601, 0.7444, 0.8025]]}, "structure_after_r2scan": {"lattice_angstrom": [[11.617, -0.064, -0.171], [-0.064, 11.395, -0.033], [-0.171, -0.033, 11.17]], "sites_fractional": [["O", 0.2492, 0.7896, 0.615], ["O", 0.9036, 0.2829, 0.0293], ["O", 0.6706, 0.6098, 0.3886], ["O", 0.6986, 0.0015, 0.0757], ["O", 0.0726, 0.7533, 0.2021], ["Er", 0.1553, 0.2675, 0.0955], ["O", 0.2486, 0.4172, 0.2221], ["O", 0.0363, 0.4691, 0.615], ["O", 0.1892, 0.3133, 0.6691], ["Si", 0.2927, 0.404, 0.3594], ["O", 0.8403, 0.4378, 0.7401], ["Er", 0.7941, 0.8823, 0.1711], ["O", 0.5236, 0.0723, 0.9149], ["O", 0.523, 0.1281, 0.133], ["Er", 0.3775, 0.1211, 0.2475], ["O", 0.8994, 0.104, 0.6247], ["Er", 0.3511, 0.5895, 0.2031], ["Si", 0.9073, 0.3323, 0.1621], ["Er", 0.8177, 0.7044, 0.482], ["Si", 0.1594, 0.0565, 0.3714], ["Er", 0.314, 0.0766, 0.6394], ["O", 0.4169, 0.24, 0.5949], ["O", 0.1702, 0.3554, 0.9074], ["Er", 0.014, 0.5993, 0.1071], ["O", 0.9103, 0.9131, 0.0118], ["O", 0.4563, 0.76, 0.6888], ["O", 0.1684, 0.8622, 0.9717], ["O", 0.381, 0.5126, 0.3868], ["O", 0.1175, 0.0127, 0.644], ["O", 0.2985, 0.7144, 0.8439], ["O", 0.7595, 0.8882, 0.8213], ["Er", 0.3536, 0.6506, 0.5172], ["O", 0.2423, 0.6976, 0.355], ["O", 0.8045, 0.0991, 0.8683], ["O", 0.6842, 0.7167, 0.6327], ["O", 0.5741, 0.3992, 0.2229], ["Si", 0.8271, 0.0119, 0.5378], ["Si", 0.1657, 0.7381, 0.9048], ["Si", 0.1683, 0.4341, 0.5968], ["O", 0.6963, 0.0017, 0.5765], ["Si", 0.5668, 0.6691, 0.6915], ["O", 0.5799, 0.338, 0.49], ["O", 0.373, 0.2865, 0.3676], ["O", 0.6051, 0.6527, 0.8325], ["O", 0.4818, 0.0037, 0.6302], ["Si", 0.011, 0.073, 0.7101], ["O", 0.637, 0.2415, 0.7671], ["Er", 0.5274, 0.3699, 0.6865], ["Si", 0.5905, 0.717, 0.341], ["O", 0.6864, 0.8267, 0.3413], ["O", 0.9709, 0.9655, 0.7962], ["O", 0.5296, 0.6789, 0.2155], ["O", 0.7046, 0.7603, 0.0344], ["Si", 0.1228, 0.7702, 0.3395], ["Er", 0.2742, 0.0313, 0.948], ["O", 0.1917, 0.4046, 0.4565], ["Si", 0.3913, 0.8796, 0.1612], ["Si", 0.8602, 0.97, 0.8877], ["Er", 0.6324, 0.0498, 0.7525], ["O", 0.511, 0.5543, 0.6282], ["O", 0.4053, 0.5449, 0.0227], ["O", 0.2931, 0.9766, 0.1347], ["Si", 0.3319, 0.8061, 0.7337], ["Si", 0.6629, 0.413, 0.1192], ["O", 0.9174, 0.2345, 0.2678], ["Si", 0.1665, 0.2588, 0.8002], ["O", 0.1733, 0.1314, 0.2482], ["O", 0.0377, 0.1021, 0.4214], ["O", 0.3459, 0.7545, 0.1168], ["Si", 0.9035, 0.5053, 0.6332], ["Er", 0.5204, 0.6941, 0.0143], ["O", 0.4456, 0.9289, 0.2853], ["O", 0.0165, 0.4214, 0.1704], ["Er", 0.2937, 0.5051, 0.8708], ["O", 0.8351, 0.4985, 0.5027], ["O", 0.1182, 0.1012, 0.0099], ["O", 0.8669, 0.6095, 0.9726], ["Er", 0.479, 0.2563, 0.9702], ["Er", 0.0571, 0.8187, 0.6282], ["Si", 0.5676, 0.0256, 0.0486], ["Er", 0.7998, 0.2874, 0.8653], ["Er", 0.7921, 0.7052, 0.8072], ["Er", 0.5452, 0.9491, 0.4629], ["O", 0.1547, 0.6181, 0.9843], ["O", 0.4217, 0.3787, 0.8355], ["O", 0.1437, 0.9162, 0.3352], ["O", 0.0398, 0.1944, 0.7836], ["Er", 0.6953, 0.4295, 0.3818], ["O", 0.6568, 0.3298, 0.0031], ["O", 0.8473, 0.672, 0.1928], ["Si", 0.9274, 0.1062, 0.3279], ["O", 0.7884, 0.4025, 0.1974], ["O", 0.4982, 0.7518, 0.4421], ["O", 0.3265, 0.2128, 0.0657], ["O", 0.816, 0.0756, 0.4063], ["Er", 0.0833, 0.9526, 0.1191], ["O", 0.6671, 0.5482, 0.0692], ["O", 0.3243, 0.935, 0.7863], ["O", 0.8858, 0.8838, 0.5415], ["O", 0.2589, 0.5306, 0.6517], ["Si", 0.4756, 0.2444, 0.4652], ["O", 0.4927, 0.8988, 0.0568], ["O", 0.9031, 0.6513, 0.6555], ["Si", 0.7728, 0.6438, 0.0723], ["O", 0.2766, 0.0706, 0.4476], ["O", 0.0325, 0.737, 0.4431], ["O", 0.9345, 0.0027, 0.2303], ["O", 0.5149, 0.1272, 0.4006], ["O", 0.2701, 0.1653, 0.8109], ["O", 0.0744, 0.7353, 0.7957]]}, "run_times": ["r²SCAN and HSE06 on the channel's crystal in our DFT code (8 atoms): 8 s on 16 vCPUs (Intel Xeon).", "melt, quench and vibrations of the glass with PET-MAD, 6 runs (110 atoms): 1,765 to 1,879 s each on 4 vCPUs (AMD EPYC).", "r²SCAN relaxation of the glass in our DFT code, 6 runs (110 atoms): 159 to 420 s each on 16 vCPUs (AMD EPYC, Intel Xeon).", "levels of the glass in our DFT code, once with HSE06 and twice with dielectric-dependent PBE0, 6 runs (110 atoms): 327 to 532 s each on 16 vCPUs (AMD EPYC, Intel Xeon).", "melt and quench of the insulator on the channel with PET-MAD, 10 runs (279 atoms): 1,216 to 1,776 s each on 16 vCPUs (AMD EPYC).", "r²SCAN relaxation of the stack in our DFT code, 10 runs (375 atoms): 235 to 571 s each on 16 vCPUs (AMD EPYC, Intel Xeon)."]}